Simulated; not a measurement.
{"title": "Neutral ligand's displacement, on hydroxylated monoclinic HfO₂(-111), with 2.3 terminal OH and 2.3 bridging OH per nm²: a surface O displaces CO from Fe(CO)₅", "sort": "neutral ligand's displacement", "process": "Steps of this sort occur in a precursor's half-cycle of atomic layer deposition. These molecules and this surface are one of many combinations that were calculated for comparison, and need not be a working process.", "equation": "Fe(CO)₅ → Fe(CO)₄* + CO", "notation": "A star marks what is bound to the surface. CO is carbonyl.", "surface": "hydroxylated monoclinic HfO₂(-111), with 2.3 terminal OH and 2.3 bridging OH per nm²", "molecules": ["Fe(CO)₅, pentacarbonyliron", "CO, carbon monoxide"], "series": [{"series": "on several surfaces: a surface X displaces CO from Fe(CO)₅", "what_changes": "the surface", "here": "hydroxylated monoclinic HfO₂(-111), with 2.3 terminal OH and 2.3 bridging OH per nm²"}], "method": {"slab": "The slab was cut from the bulk crystal, with 3 trilayers, of which the lowest is held. Water was split on it, at places that were sought with the learned potential PET-MAD and ranked in r²SCAN+rVV10. Its back has the same ending, which is held too. The cell has r²SCAN+rVV10's own lattice constants. A terminal OH can lean over to bridge two Hf at almost no change of energy, so an adsorbate can move it. On the like face of ZrO₂ every OH is bridging. For this record DFT relaxed all but the 45 held atoms of the slab's 126 (Hf₃₆H₁₂O₇₈), in a periodic cell of 11.87 by 12.09 Å at 114° (1.31 nm²) that is 30 Å high.", "dft": "Plane-wave PAW DFT in our DFT code, with a cutoff of 540 eV (around which the plane waves fade out), the Γ point alone, Gaussian smearing of 0.01 eV and a dipole correction. Each gas is one molecule in a box, at the same cutoff. Structures were converged on r²SCAN+rVV10's own forces, to 0.03 eV/Å unless a doubt says otherwise, by our optimiser, in which a learned potential only chooses the next point. Each energy is then a single point with a search for lower electronic states, magnetic ones included. The values in HSE06-D3(BJ), rev-vdW-DF2, RPBE and ωB97M-V are such single points on r²SCAN+rVV10's structures, and not those methods' own minima or saddles. RPBE has no dispersion term, so can put a state that dispersion binds, as it does a large adsorbed molecule, far too high.", "search": "Paths were searched with the potential PET-MAD (PET-MAD-S 1.6, learned from r²SCAN without spin), with D3(BJ) added. From 12 choices of reacting atoms it relaxed 224 poses with the bonds half made, tried to climb from 42 of them to saddles, and drove the bonds from 20 other starts, and found 25 paths, repeats included. The choices were of these sorts: at an OH bonded to one Hf; at an OH bonded to two Hf; at an O atom bonded to three Hf. A second learned potential made 161 further searches for saddles and relaxed 200 poses of the adsorbed gas. 7 of the lowest paths were then tried in DFT. The record gives one that runs downhill from the gas if there is one, and otherwise the lowest, preferring those without side reactions. Each saddle has a negative curvature in DFT, and was followed down on both sides. A lower path, or another reaction altogether, may exist. Any barrier between the gas and the path's start wasn't searched for in DFT.", "zero_point_terms": "They are harmonic, from the vibrations of 15 atoms at and around the reacting bonds, with all the others held. Each is for r²SCAN+rVV10's own states, and needn't suit a method whose value is between others.", "warnings": "The optimiser's points go through the program's interface for dynamics, which can warn of a trajectory's energy whenever the search jumps to an unrelated structure. A real change of electronic state at a given structure shows against its single point, and is then listed as a doubt."}, "known_errors": ["This sort of step hasn't been checked against measurements. Where 17 of our saddles' energies from the gas were set against experiments, mostly for small molecules on silicon and metals, r²SCAN+rVV10 was off by 0.38 eV on average (70% of their mean size), and too low in 16. On the same structures the error was 0.30 eV (55%) in rev-vdW-DF2, 0.28 eV (51%) in RPBE.", "In 97 random steps of this kind, searched with one potential, a second search with twice the tries found a path more than 0.1 eV lower, or one with no barrier, in 16, where barriers averaged 0.9 eV. Three slower ones hadn't ended, and neither search can find a mechanism that wasn't among its routes.", "On our structures, mostly of non-metals, VASP's single points repeated 133 of r²SCAN+rVV10's barriers to 0.008 eV on average (1% of their mean size), and 159 reaction energies to 0.012 eV (1%). A finer k-mesh moved such values by under 0.01 eV on average (under 1%), and by 0.17 eV at most.", "Energies are electronic ones, extrapolated to no smearing, with no zero-point, thermal or entropy terms and no spin–orbit coupling. They hold for this slab and coverage, and the slab's size wasn't varied for this case."], "reacting_bonds": {"site_and_mechanism": "at an OH bonded to two Hf", "bonds_to_form": ["Fe127–O115"], "bonds_to_break": ["Fe127–C130"]}, "outcome": "One saddle was found on the path. The path's largest rise is from the adsorbed complex to the products apart.", "values": [{"quantity": "barrier", "definition": "The energy of the saddle less that of the adsorbed complex. The path itself starts 0.09 eV above the latter, and no barrier between those two was calculated.", "eV": {"r²SCAN+rVV10": 1.37, "HSE06-D3(BJ)": 1.4, "rev-vdW-DF2": 1.3, "RPBE": 1.51, "ωB97M-V": 1.53}, "agreement": "The slab's 4 methods with dispersion span 0.23 eV, or 17% of r²SCAN+rVV10's value.", "zero_point_term_to_add_eV": {"r²SCAN+rVV10": -0.07}}, {"quantity": "saddle's energy from the gas", "definition": "The energy of the saddle less that of the reactants apart. It's negative where the saddle lies below the gas's level.", "eV": {"r²SCAN+rVV10": 0.44, "HSE06-D3(BJ)": 0.47, "rev-vdW-DF2": 0.67, "RPBE": 2.03, "ωB97M-V": 0.59}, "agreement": "The slab's 4 methods with dispersion agree on the sign, and span 0.23 eV, or 52% of r²SCAN+rVV10's value. RPBE, without dispersion, has the same sign as r²SCAN+rVV10.", "zero_point_term_to_add_eV": {"r²SCAN+rVV10": -0.03}}, {"quantity": "reverse barrier", "definition": "The energy of the saddle less that of the path's end.", "eV": {"r²SCAN+rVV10": 0.59, "HSE06-D3(BJ)": 0.58, "rev-vdW-DF2": 0.42, "RPBE": 0.11, "ωB97M-V": 0.85}, "agreement": "The slab's 4 methods with dispersion span 0.43 eV, or 73% of r²SCAN+rVV10's value.", "zero_point_term_to_add_eV": {"r²SCAN+rVV10": -0.02}}, {"quantity": "largest rise", "definition": "Each method's own largest rise from one state to a later one, between the reactants and the products, among the states that it calculated. In r²SCAN+rVV10 it's from the adsorbed complex to the products apart.", "eV": {"r²SCAN+rVV10": 1.42, "HSE06-D3(BJ)": 1.4, "rev-vdW-DF2": 1.4, "RPBE": 2.03, "ωB97M-V": 1.53}, "agreement": "The slab's 4 methods with dispersion span 0.13 eV, or 9% of r²SCAN+rVV10's value.", "zero_point_term_to_add_eV": {"r²SCAN+rVV10": -0.11}}, {"quantity": "adsorption energy", "definition": "The energy of the adsorbed complex less that of the reactants apart. It's negative where the gas binds, before it reacts. Only places near the reacting sites were searched.", "eV": {"r²SCAN+rVV10": -0.93, "HSE06-D3(BJ)": -0.93, "rev-vdW-DF2": -0.63, "RPBE": 0.53, "ωB97M-V": -0.95}, "agreement": "The slab's 4 methods with dispersion agree on the sign, and span 0.32 eV, or 34% of r²SCAN+rVV10's value. RPBE, without dispersion, has the opposite sign to r²SCAN+rVV10.", "zero_point_term_to_add_eV": {"r²SCAN+rVV10": 0.03}}, {"quantity": "reaction energy", "definition": "The energy of the products apart less that of the reactants apart. It's negative where the step releases energy. The surface after was relaxed from this path's end, and may not be in its lowest form.", "eV": {"r²SCAN+rVV10": 0.49, "HSE06-D3(BJ)": 0.45, "rev-vdW-DF2": 0.78, "RPBE": 1.95, "ωB97M-V": 0.25}, "agreement": "The slab's 4 methods with dispersion agree on the sign, and span 0.53 eV, or 108% of r²SCAN+rVV10's value. RPBE, without dispersion, has the same sign as r²SCAN+rVV10.", "zero_point_term_to_add_eV": {"r²SCAN+rVV10": -0.08}}, {"quantity": "reaction energy to the lowest product found", "definition": "The same equation's energy, to the lowest product of a separate search over sites and conformers, which a learned potential proposed and DFT relaxed. No path to that product was calculated. This case's series take this value. Its route or site, before it relaxed: at an OH bonded to one Hf. In it O121 is bonded to H124, Fe127 and Hf97; Fe127 is bonded to C136, C130, C128, C134 and O121.", "eV": {"r²SCAN+rVV10": 0.22, "HSE06-D3(BJ)": 0.17, "rev-vdW-DF2": 0.53, "RPBE": 1.54, "ωB97M-V": -0.04}, "agreement": "The slab's 4 methods with dispersion disagree on the sign, and span 0.57 eV, or 259% of r²SCAN+rVV10's value. RPBE, without dispersion, has the same sign as r²SCAN+rVV10."}, {"quantity": "reaction energy before anything leaves", "definition": "The energy of the path's end less that of the reactants apart.", "eV": {"r²SCAN+rVV10": -0.15, "HSE06-D3(BJ)": -0.11, "rev-vdW-DF2": 0.25, "RPBE": 1.92, "ωB97M-V": -0.27}, "agreement": "The slab's 4 methods with dispersion disagree on the sign, and span 0.52 eV, or 347% of r²SCAN+rVV10's value. RPBE, without dispersion, has the opposite sign to r²SCAN+rVV10.", "zero_point_term_to_add_eV": {"r²SCAN+rVV10": -0.02}}, {"quantity": "desorption energy of what leaves", "definition": "The energy of the products apart less that of the path's end. It includes the surface's relaxation afterwards, and no barrier to it was searched for.", "eV": {"r²SCAN+rVV10": 0.64, "HSE06-D3(BJ)": 0.56, "rev-vdW-DF2": 0.53, "RPBE": 0.02, "ωB97M-V": 0.52}, "agreement": "The slab's 4 methods with dispersion agree on the sign, and span 0.12 eV, or 19% of r²SCAN+rVV10's value.", "zero_point_term_to_add_eV": {"r²SCAN+rVV10": -0.06}}], "rate_constants": {"about": "log₁₀ of rates in s⁻¹ over one saddle at one site, by harmonic transition-state theory. Each takes its method's energies, and r²SCAN+rVV10's quantum vibrations of the atoms that the zero-point terms cover, with those under 50 cm⁻¹ raised to that. The spread is that of the methods with dispersion. It isn't the whole error, since tunnelling, other paths, anharmonic motion and the other atoms' entropy are left out. None is given where a barrier is too low for the theory, or from a molecule that the method binds by under 3kT. They haven't been checked against measurements, and aren't rates of growth or etching.", "tables": [{"of": "From the gas over the saddle. It's for a free site and an ideal gas at 1 Torr, and holds while adsorbed molecules mostly desorb again. None is given where they would mostly fill the site.", "rates": [{"celsius": 100, "log10_per_second": {"r²SCAN+rVV10": -6.2, "HSE06-D3(BJ)": -6.5, "rev-vdW-DF2": -9.3, "RPBE": -27.6, "ωB97M-V": -8.1}, "spread_in_decades": 3.1}, {"celsius": 200, "log10_per_second": {"r²SCAN+rVV10": -4.8, "HSE06-D3(BJ)": -5.1, "rev-vdW-DF2": -7.3, "RPBE": -21.7, "ωB97M-V": -6.4}, "spread_in_decades": 2.5}, {"celsius": 300, "log10_per_second": {"r²SCAN+rVV10": -3.9, "HSE06-D3(BJ)": -4.1, "rev-vdW-DF2": -5.9, "RPBE": -17.9, "ωB97M-V": -5.2}, "spread_in_decades": 2.0}, {"celsius": 400, "log10_per_second": {"r²SCAN+rVV10": -3.2, "HSE06-D3(BJ)": -3.4, "rev-vdW-DF2": -4.9, "RPBE": -15.1, "ωB97M-V": -4.3}, "spread_in_decades": 1.7}]}, {"of": "From the adsorbed complex over the saddle. The molecule can desorb instead, so this doesn't rank gases by how readily they react.", "rates": [{"celsius": 100, "log10_per_second": {"r²SCAN+rVV10": -5.0, "HSE06-D3(BJ)": -5.3, "rev-vdW-DF2": -3.9, "RPBE": null, "ωB97M-V": -7.1}, "spread_in_decades": 3.2}, {"celsius": 200, "log10_per_second": {"r²SCAN+rVV10": -1.1, "HSE06-D3(BJ)": -1.4, "rev-vdW-DF2": -0.3, "RPBE": null, "ωB97M-V": -2.9}, "spread_in_decades": 2.6}, {"celsius": 300, "log10_per_second": {"r²SCAN+rVV10": 1.3, "HSE06-D3(BJ)": 1.1, "rev-vdW-DF2": 2.0, "RPBE": null, "ωB97M-V": -0.1}, "spread_in_decades": 2.1}, {"celsius": 400, "log10_per_second": {"r²SCAN+rVV10": 3.1, "HSE06-D3(BJ)": 2.9, "rev-vdW-DF2": 3.7, "RPBE": null, "ωB97M-V": 1.9}, "spread_in_decades": 1.8}]}, {"of": "Backwards from the path's end over the saddle. The molecule can desorb instead, so this doesn't rank gases by how readily they react.", "rates": [{"celsius": 100, "log10_per_second": {"r²SCAN+rVV10": 4.9, "HSE06-D3(BJ)": 5.1, "rev-vdW-DF2": 7.2, "RPBE": null, "ωB97M-V": 1.4}, "spread_in_decades": 5.8}, {"celsius": 200, "log10_per_second": {"r²SCAN+rVV10": 6.6, "HSE06-D3(BJ)": 6.8, "rev-vdW-DF2": 8.4, "RPBE": null, "ωB97M-V": 3.8}, "spread_in_decades": 4.6}, {"celsius": 300, "log10_per_second": {"r²SCAN+rVV10": 7.7, "HSE06-D3(BJ)": 7.8, "rev-vdW-DF2": 9.2, "RPBE": null, "ωB97M-V": 5.4}, "spread_in_decades": 3.8}, {"celsius": 400, "log10_per_second": {"r²SCAN+rVV10": 8.5, "HSE06-D3(BJ)": 8.6, "rev-vdW-DF2": 9.8, "RPBE": null, "ωB97M-V": 6.5}, "spread_in_decades": 3.3}]}]}, "notes": ["HSE06-D3(BJ)'s values are less sure, since the program warned of the saddle (dispersion reference change).", "In ωB97M-V the atoms' moments differ much from r²SCAN+rVV10's in the saddle."], "states": {"about": "All of these are r²SCAN+rVV10's, unless a key names another method. An atom's number is its place in the cell, and a bonded neighbour is any atom within about 1.3 times the sum of the covalent radii, which at a saddle can be a mere contact. Energies count from the surface before the step, with any arriving gas far away. An imaginary wavenumber is from DFT's curvature along a direction that the optimiser's model gave, so its size is a lower limit. Stiff vibrations are the harmonic ones above 1300 cm⁻¹, of the atoms around the reacting bonds alone. A slab's gap and edges are those of the whole thin slab at its k-points, surface states and underside included, so they aren't the material's own. Where a molecule has no bound empty level, its LUMO is a state of its box. The dipole is the whole cell's, and is positive where its positive end is on top.", "in_order": [{"state": "the surface before the step", "is": "a minimum", "stiff_vibrations_per_cm": [3172], "bonded_neighbours_Å": {"O115": "H118 0.99, Hf108 2.12, Hf92 2.17"}, "bader_charges_e": {"O115": -1.32}, "gap_eV": {"r²SCAN+rVV10": 4.86, "HSE06-D3(BJ)": 5.98}, "band_edges_from_the_vacuum_eV": {"r²SCAN+rVV10": {"highest_filled": -7.01, "lowest_empty": -2.15}, "HSE06-D3(BJ)": {"highest_filled": -7.74, "lowest_empty": -1.76}}, "dipole_e_Å": 0.01}, {"state": "the arriving gas", "is": "a molecule of FeC₅O₅", "lengths_Å": {"Fe127–C130": 1.79}, "stiff_vibrations_per_cm": [2057, 2057, 2078, 2081, 2165], "bonded_neighbours_Å": {"Fe127": "C130 1.79, C136 1.79, C134 1.79, C128 1.79, C132 1.79", "C130": "O131 1.14, Fe127 1.79"}, "bader_charges_e": {"Fe127": 0.83, "C130": 0.99}, "homo_lumo_gap_eV": {"r²SCAN+rVV10": 4.36, "HSE06-D3(BJ)": 5.42}}, {"state": "the adsorbed complex", "is": "a minimum off the path, the lowest that was found with the gas whole, which may lie at another site", "energy_eV": -0.93, "lengths_Å": {"Fe127–C130": 1.77, "O135–Hf101": 2.61, "O131–Hf107": 2.61}, "stiff_vibrations_per_cm": [1974, 2025, 2081, 2093, 2166, 3162], "bonded_neighbours_Å": {"Hf101": "O80 2.00, O105 2.12, O113 2.12, O95 2.13, O111 2.17, O89 2.24, O135 2.61", "Hf107": "O83 2.01, O96 2.05, O116 2.13, O85 2.13, O109 2.17, O114 2.25, O131 2.61", "Fe127": "C130 1.77, C134 1.78, C136 1.80, C128 1.80, C132 1.80", "C130": "O131 1.15, Fe127 1.77", "O131": "C130 1.15, Hf107 2.61", "O135": "C134 1.15, Hf101 2.61"}, "bader_charges_e": {"Hf101": 2.71, "Hf107": 2.74, "Fe127": 0.85, "C130": 0.97, "O131": -1.24, "O135": -1.24, "sum over the atoms from the gas": -0.02}, "gap_eV": {"r²SCAN+rVV10": 4.2, "HSE06-D3(BJ)": 5.23}, "dipole_e_Å": 0.22, "other_bonds_since_the_reactants": "Hf101–O135 and Hf107–O131 formed"}, {"state": "the path's start", "is": "a minimum", "energy_eV": -0.84, "lengths_Å": {"Fe127–O115": 3.51, "Fe127–C130": 1.77}, "other_bonds_since_the_reactants": "Hf102–O135 and Hf108–O131 formed"}, {"state": "the saddle", "is": "a saddle", "energy_eV": 0.44, "lengths_Å": {"Fe127–O115": 2.45, "Fe127–C130": 2.09}, "angles_deg": {"C130–Fe127–O115": 78}, "imaginary_wavenumber_per_cm": 179, "stiff_vibrations_per_cm": [1901, 2014, 2052, 2078, 2142, 2936], "bonded_neighbours_Å": {"O115": "H118 1.00, Hf92 2.15, Hf108 2.21", "Fe127": "C132 1.74, C134 1.78, C136 1.82, C128 1.83, C130 2.09", "C130": "O131 1.16, Fe127 2.09, Hf108 2.60"}, "bader_charges_e": {"O115": -1.33, "Fe127": 0.94, "C130": 0.81}, "gap_eV": {"r²SCAN+rVV10": 1.27, "HSE06-D3(BJ)": 2.2}, "dipole_e_Å": 0.08, "other_bonds_since_the_reactants": "Hf102–O135 and Hf108–C130 formed"}, {"state": "the path's end", "is": "a minimum", "energy_eV": -0.15, "lengths_Å": {"Fe127–O115": 2.11, "Fe127–C130": 3.44}, "stiff_vibrations_per_cm": [1881, 1931, 2044, 2104, 2205, 2665], "bonded_neighbours_Å": {"O115": "H118 1.02, Fe127 2.11, Hf92 2.21, Hf108 2.32", "Fe127": "C132 1.74, C134 1.76, C128 1.78, C136 1.82, O115 2.11", "C130": "O131 1.12, Hf108 2.52"}, "bader_charges_e": {"O115": -1.3, "Fe127": 0.92, "C130": 1.14}, "gap_eV": {"r²SCAN+rVV10": 2.33, "HSE06-D3(BJ)": 3.49}, "dipole_e_Å": -0.12, "other_bonds_since_the_reactants": "Hf102–O135, Hf106–O129 and Hf108–C130 formed"}, {"state": "the surface after the step", "is": "a minimum", "lengths_Å": {"Fe127–O115": 2.13}, "stiff_vibrations_per_cm": [1872, 1926, 2049, 2106, 2597], "bonded_neighbours_Å": {"O115": "H118 1.03, Fe127 2.13, Hf92 2.25, Hf108 2.27", "Fe127": "C132 1.74, C134 1.75, C128 1.78, C136 1.82, O115 2.13"}, "bader_charges_e": {"O115": -1.31, "Fe127": 0.92}, "gap_eV": {"r²SCAN+rVV10": 2.37, "HSE06-D3(BJ)": 3.67}, "band_edges_from_the_vacuum_eV": {"r²SCAN+rVV10": {"highest_filled": -5.96, "lowest_empty": -3.59}, "HSE06-D3(BJ)": {"highest_filled": -6.5, "lowest_empty": -2.83}}, "dipole_e_Å": -0.2, "other_bonds_since_the_reactants": "Hf102–O135 formed"}, {"state": "the leaving gas", "is": "a molecule of CO", "stiff_vibrations_per_cm": [2196], "bonded_neighbours_Å": {"C130": "O131 1.13"}, "bader_charges_e": {"C130": 1.21}, "homo_lumo_gap_eV": {"r²SCAN+rVV10": 7.82, "HSE06-D3(BJ)": 9.19}}]}, "structures": {"about": "Positions in Å of the reacting groups and the atoms that hold them, with the vacuum along +z. The slab is periodic in its plane, so two bonded atoms may be printed a cell apart. The minima and saddles are r²SCAN+rVV10's.", "the path's start": "Hf92 7.74 5.36 14.49; Hf102 4.49 3.20 14.84; Hf106 10.61 3.47 15.04; Hf108 5.00 7.15 15.08; O115 6.75 6.39 16.06; H118 7.26 7.15 16.46; Fe127 6.07 5.03 19.22; C128 7.65 4.44 18.62; O129 8.64 4.06 18.21; C130 5.17 6.28 18.36; O131 4.58 7.07 17.74; C132 5.39 4.26 20.70; O133 4.95 3.77 21.63; C134 5.30 3.85 18.14; O135 4.80 3.13 17.41; C136 6.91 6.29 20.19; O137 7.45 7.10 20.79", "the saddle": "Hf92 7.75 5.35 14.48; Hf102 4.48 3.19 14.83; Hf106 10.61 3.47 15.04; Hf108 4.98 7.17 15.10; O115 6.79 6.39 16.10; H118 7.31 7.19 16.42; Fe127 6.05 5.81 18.36; C128 7.68 4.98 18.36; O129 8.63 4.36 18.54; C130 4.45 6.94 17.64; O131 3.44 7.29 18.10; C132 5.28 5.52 19.89; O133 4.80 5.31 20.91; C134 5.29 4.31 17.76; O135 4.81 3.32 17.43; C136 6.71 7.35 19.08; O137 7.09 8.27 19.62", "the path's end": "Hf92 7.76 5.34 14.45; Hf102 4.48 3.19 14.85; Hf106 10.61 3.47 15.10; Hf108 4.97 7.16 15.08; O115 6.81 6.32 16.20; H118 7.32 7.17 16.45; Fe127 6.99 5.22 18.00; C128 8.52 4.39 17.64; O129 9.43 3.67 17.53; C130 4.28 7.28 17.50; O131 3.78 7.48 18.49; C132 6.98 4.41 19.54; O133 6.98 3.88 20.56; C134 5.63 4.19 17.56; O135 4.82 3.39 17.31; C136 7.02 6.79 18.92; O137 7.01 7.71 19.60"}, "run_times": ["search for the step's paths with the learned potential PET-MAD and D3(BJ) (137 atoms): 6,028 s on 16 vCPUs (AMD EPYC).", "first guesses at the step's saddles with the learned potential PET-MAD and D3(BJ) (137 atoms): 561 s on 16 vCPUs (AMD EPYC).", "searches for saddles and their ends with a learned potential, and not DFT, 3 runs (137 atoms): 35 to 448 s each on one shared H100.", "turning groups about their bonds, with no energies: 4 s on 4 vCPUs (AMD EPYC).", "relaxations with a learned potential, and not DFT, 2 runs (135 to 137 atoms): 33 to 37 s each on one shared H100.", "checks of the proposed structures with the learned potential PET-MAD and D3(BJ), 2 runs (137 atoms): 47 to 315 s each on 8 vCPUs (AMD EPYC, Intel Xeon).", "r²SCAN+rVV10 relaxation in our DFT code, with the learned potential PET-MAD choosing the steps, 10 runs (126 to 137 atoms): 46 to 387 s each on 16 vCPUs (AMD EPYC, Intel Xeon).", "r²SCAN+rVV10 single point in our DFT code, with a search for lower electronic states, 13 runs (126 to 137 atoms): 105 to 994 s each on 16 vCPUs (AMD EPYC, AMD EPYC 9755, Intel Xeon, Intel Xeon 6975P-C).", "r²SCAN+rVV10 relaxation of a molecule in our DFT code, with the learned potential PET-MAD choosing the steps, 3 runs (2 to 11 atoms): 18 to 405 s each on 8 vCPUs (AMD EPYC, Intel Xeon).", "r²SCAN+rVV10 single point of a molecule in our DFT code, with a search for lower electronic states, 2 runs (2 to 11 atoms): 23 to 88 s each on 8 vCPUs (AMD EPYC 9755).", "r²SCAN+rVV10 search for saddles and their ends in our DFT code, with the learned potential PET-MAD choosing the steps (137 atoms): 5,046 s on 16 vCPUs (Intel Xeon).", "search for the lowest product with the learned potential PET-MAD and D3(BJ) (137 atoms): 421 s on 16 vCPUs (AMD EPYC).", "rev-vdW-DF2 single point in our DFT code, with a search for lower electronic states, 2 runs (126 to 135 atoms): 72 to 221 s each on 16 vCPUs (AMD EPYC, Intel Xeon).", "RPBE single point in our DFT code, with a search for lower electronic states, 2 runs (126 to 135 atoms): 60 to 81 s each on 16 vCPUs (AMD EPYC, Intel Xeon).", "HSE06-D3(BJ) single point in our DFT code, with a search for lower electronic states (135 atoms): 29 s on one H100.", "ωB97M-V single point in our DFT code, with a search for lower electronic states (135 atoms): 75 s on one H100.", "rev-vdW-DF2 single point of a molecule in our DFT code, with a search for lower electronic states, 2 runs (2 to 11 atoms): 27 to 45 s each on 8 vCPUs (AMD EPYC, Intel Xeon).", "RPBE single point of a molecule in our DFT code, with a search for lower electronic states, 2 runs (2 to 11 atoms): 14 to 27 s each on 8 vCPUs (AMD EPYC, Intel Xeon).", "HSE06-D3(BJ) single point of a molecule in our DFT code, with a search for lower electronic states (11 atoms): 9 s on one H100.", "ωB97M-V single point of a molecule in our DFT code, with a search for lower electronic states (11 atoms): 16 s on one H100.", "HSE06-D3(BJ) single point of a molecule in our DFT code, with a search for lower electronic states (2 atoms): 49 s on 8 vCPUs (Intel Xeon).", "ωB97M-V single point of a molecule in our DFT code, with a search for lower electronic states (2 atoms): 102 s on 8 vCPUs (Intel Xeon).", "HSE06-D3(BJ) single point in our DFT code, with a search for lower electronic states (126 atoms): 18 s on one H200.", "ωB97M-V single point in our DFT code, with a search for lower electronic states (126 atoms): 56 s on one H200.", "rev-vdW-DF2 single points on 4 structures in our DFT code, with a search for lower electronic states (137 atoms): 1,063 s on 16 vCPUs (Intel Xeon).", "RPBE single points on 4 structures in our DFT code, with a search for lower electronic states (137 atoms): 356 s on 16 vCPUs (AMD EPYC).", "HSE06-D3(BJ) single points on 4 structures in our DFT code, with a search for lower electronic states (137 atoms): 122 s on one H100.", "ωB97M-V single points on 4 structures in our DFT code, with a search for lower electronic states (137 atoms): 377 s on one H100.", "r²SCAN+rVV10 force constants by finite differences in our DFT code, 5 runs (126 to 137 atoms): 403 to 2,605 s each on 16 vCPUs (AMD EPYC, Intel Xeon).", "r²SCAN+rVV10 force constants by finite differences in our DFT code, 2 runs (2 to 11 atoms): 111 to 452 s each on 8 vCPUs (AMD EPYC 9755, Intel Xeon)."]}